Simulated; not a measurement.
{"formula": "Nb2Mo4Si5", "space_group": "Ibam", "property": "optical response and colour of a metal", "method": {"name": "r²SCAN", "program": "dft", "known_error": "In our tests on 21 metals, its reflectance near 633 nm missed the measured one by 4 percentage points in the median, but by 19 to 28 in copper, TiN and AuAl₂, and in an earlier test by 38 in VN."}, "notes": ["The spectrum is that of independent particles, without local fields or spin–orbit coupling. The free electrons' damping isn't calculated, but taken as 0.1 eV. The transitions between bands are smeared by 0.1 eV, and their lifetimes, which would smooth peaks and dips, are left out.", "A reflectance is a flat surface's at normal incidence, and the colour is that of its mirror reflection in daylight. They and ε are means over polarisations. The film is free-standing and has that mean ε, and the sunlight is AM1.5G. The sphere is far smaller than the wavelength, and a value for a range is a mean over photon energy.", "The lowest plasmon is taken as the first energy at which ε₁ rises through zero with an ε₂ under 2, or under 5 if that zero is sharp. The strongest peak of energy loss can lie far higher. Over 8 eV ε₁ often grazes zero, so the plasmon can be many eV wide, and another zero could have counted. Its energy hasn't been tested against measurement."], "values": {"unscreened_plasma_energy_of_free_electrons_eV": 2.75, "least_unscreened_plasma_energy_over_polarisations_eV": 1.86, "polarisation_of_plasmon_and_onset": "along c", "lowest_plasmon_eV": 21.42, "interband_onset_eV": null, "reflectance_percent": {"450 nm": 49, "550 nm": 51, "633 nm": 52, "650 nm": 52}, "permittivity_at_633_nm": {"ε1": 4.5, "ε2": 22}, "interband_ε2": {"0.5 eV": 104, "0.75 eV": 58, "1 eV": 36, "1.25 eV": 27, "1.5 eV": 23, "2 eV": 21, "3 eV": 18, "5 eV": 12}, "colour_CIELAB": {"L*": 77, "a*": 1, "b*": 2, "C*": 2}, "sunlight_absorbed_by_an_opaque_piece_percent": 43, "daylight_through_a_10_nm_film_percent": 22, "width_of_hyperbolic_range_eV": 0.0, "absorption_of_a_small_sphere_in_water_um2_per_um3": {"400 to 700 nm": 12, "700 to 1350 nm": 5.3}, "mean_interband_ε2_from_800_to_2500_nm": 44}, "structure": {"cell": {"a": 7.761, "b": 16.301, "c": 5.072}, "sites": [["Nb", "8j", 0.1199, 0.1416, 0], ["Mo", "8g", 0, 0.3076, 0.25], ["Mo", "8j", 0.2469, 0.4388, 0], ["Si", "4a", 0, 0, 0.25], ["Si", "8j", 0.0794, 0.5635, 0], ["Si", "8j", 0.2055, 0.7882, 0]], "relaxed_in": "r²SCAN", "starting_structure": "a guess, made by putting other elements into another crystal's structure, and relaxing or resizing it with learned potentials"}, "ground_state": {"method": "r²SCAN", "program": "dft", "energy_above_hull_meV_per_atom": 23, "magnetic_order": "none"}, "notes_on_the_results": {"notes": ["The free electrons' plasma energy is 2.75 eV (2.7 along a, 1.9 along b and 3.5 along c). The plasmon is given for light polarised along c, where the crystal conducts best. That polarisation's ε₁ first rises through zero at 2.08 eV, but with an ε₂ of 19 that is too damped to count as a plasmon. The lowest zero that is sharp, or has little loss, is the plasmon at 21.42 eV.", "For light polarised along c, the ε₂ of the transitions between bands is already over 1 at 0.3 eV, the lowest energy that is looked at, so no onset is given. A clear window, in which it stays under 1 just above the plasmon, is looked for only where the plasmon lies under 5 eV.", "At 633 nm, by axis, ε is 8.0 + 22i along a, 5.7 + 22i along b and −0.15 + 20i along c. Depending on the polarisation, it reflects 51% along a, 52% along b and 54% along c, a contrast of 3 points.", "The absorption of a small sphere of it in water has no strong, clear peak between 0.5 and 5 eV, but rises to 40 μm² per μm³ by 5 eV. The sphere's plasmon needs ε₁ near −3.5 and a small ε₂.", "From 1.30 eV to 2.08 eV, ε₁ is negative for one polarisation and positive for another, and that is the widest of several such stretches. But to count as hyperbolic it has to be larger in size than ε₂ in both, and no such range is 0.05 eV wide. Within that stretch it comes nearest at 1.44 eV, where ε is 2.5 + 24i along a, 3.2 + 21i along b and −4.0 + 27i along c."]}, "run_times": {"this_property": ["r²SCAN single point with independent-particle optics (22 atoms, 192 k-points, 96-point k-mesh for the optics, 262 bands, k·p interpolation between the k-points): 53 s on 16 vCPUs (AMD EPYC)."]}}